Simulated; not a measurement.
{"formula": "MgRh2", "space_group": "Cm", "property": "electric field gradients and quadrupole couplings", "method": {"name": "r²SCAN", "program": "dft", "known_error": "In our tests on 74 crystals, 83 quadrupole couplings of various elements lay typically 10% from the measured ones, and within 25% four times in five, though small ones can be far off."}, "notes": ["The gradients are for atoms at rest. Vzz is the tensor's principal value of largest size. A coupling is the size of eQVzz/h, for the isotope's tabulated quadrupole moment Q (Stone, IAEA, INDC(NDS)-0833, 2021). A site's number counts its element's sites in the structure's order."], "caution": "Some of these results are doubtful; see the notes after them.", "values": {"sites": {"Mg1": {"Vzz_1e21_V_per_m2": 1.41, "asymmetry": 0.81, "Vzz_axis": "along b (towards a neighbouring Mg)", "isotope": "25Mg", "quadrupole_coupling_size_MHz": 6.78, "highest_NQR_line_MHz": 1.85}, "Mg2": {"Vzz_1e21_V_per_m2": -1.27, "asymmetry": 0.37, "Vzz_axis": "at 31° to its shortest bond (to Rh)", "isotope": "25Mg", "quadrupole_coupling_size_MHz": 6.12, "highest_NQR_line_MHz": 1.79}, "Rh1": {"Vzz_1e21_V_per_m2": 2.24, "asymmetry": 0.97}, "Rh2": {"Vzz_1e21_V_per_m2": -2.23, "asymmetry": 0.88}, "Rh3": {"Vzz_1e21_V_per_m2": 2.29, "asymmetry": 0.95}, "Rh4": {"Vzz_1e21_V_per_m2": 1.8, "asymmetry": 0.9}}}, "structure": {"cell": {"a": 9.83, "b": 2.79, "c": 6.505, "beta": 103.2}, "sites": [["Mg", "2a", 0, 0, 0], ["Mg", "2a", 0.3156, 0, 0.6391], ["Rh", "2a", 0.044, 0, 0.5988], ["Rh", "2a", 0.375, 0, 0.2647], ["Rh", "2a", 0.6524, 0, 0.317], ["Rh", "2a", 0.718, 0, 0.9316]], "relaxed_in": "r²SCAN", "starting_structure": "a calculated one from the Alexandria database"}, "ground_state": {"method": "r²SCAN", "program": "dft", "energy_above_hull_meV_per_atom": 79, "magnetic_order": "none"}, "notes_on_the_results": {"notes": ["At Rh1, Rh2, Rh3 and Rh4, a coarser mesh of k-points may change the gradient by up to a quarter, or by 0.04 × 10²¹ V/m² where it is small.", "Where the asymmetry is near 1, Vzz's sign and axis say little.", "The remaining notes are on the crystal's structure and ground state.", "Another structure of this formula, one built by analogy with a form of MgIr₂, in space group P6_3/mmc, lies 60 meV per atom below the crystal."]}, "run_times": {"this_property": ["r²SCAN single point with electric field gradients, 2 runs (6 atoms): 15 s (2,400 k-points) and 57 s (5,376 k-points) on 16 vCPUs."]}}